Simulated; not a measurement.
{"series": "Si in place of an atom near conductors' faces", "what_changes": "the face and the site", "about": "These values are gathered from the members' own records, and the series may have further members that aren't given here. A pair of members is compared in the methods that have both. The methods disagree on it if two put it in opposite orders, each by more than any stated margin, and it's otherwise too close to tell if one is within that margin. Signs are counted likewise. A percentage is null where the mean size is within the margin. Agreement between methods doesn't show that they're right.", "quantities": [{"quantity": "the formation energy at the inner site, in eV", "methods_and_checks": ["Plane-wave PAW DFT in VASP 6.6.1, with its usual datasets at 450 eV. rev-vdW-DF2 made the structures, from the proposals of the learned potential PET-MAD. RPBE, BEEF-vdW and r²SCAN+rVV10 are single points on those, with all lengths scaled to each one's own lattice. The face is an ideal one, in a small cell with no other defect, and energies are electronic unless they say otherwise. The outer site is that element's outermost, and the inner one the deepest that was calculated on the same sublattice, each with its depth under the face's outermost atoms. B, C, N, O, P, S, the halogens, Ga, As, In and Sb are counted from their hydrides less H2, H from H2, Mn from its free atom, and the rest from their solids. Our check against measurements, mostly quoted ones, had only lone atoms in pure metals, with no halogen and only two on a lattice site. It added the interstitials' zero-point energies. For the deepest H's energy against the enthalpy of solution in the bulk, in 14 cases (H), rev-vdW-DF2 was off by a mean 0.11 eV (24% of their mean size), and by 21% in the changes between them, which met our mark. The first figure is 42% in RPBE, 52% in BEEF-vdW and 23% in r²SCAN+rVV10. For the face's state against the deepest, beside the enthalpy of segregation, in 15 cases (C, S, Si and H), rev-vdW-DF2 was off by a mean 0.29 eV (23% of their mean size), and by 56% in the changes between them, which missed our mark. The first figure is 25% in RPBE, 25% in BEEF-vdW and 30% in r²SCAN+rVV10. Those on a lattice site were off by 0.70 eV (50%) and 0.75 eV (79%), against measurements that we had marked beforehand as weak."], "members": [{"member": "Al at 0.0 and 4.1 Å in CoAl(110)", "rev-vdW-DF2": -0.08, "RPBE": -0.06, "BEEF-vdW": -0.02, "r²SCAN+rVV10": -0.05}, {"member": "Al at 0.0 and 4.2 Å in NiAl(110)", "rev-vdW-DF2": 0.4}, {"member": "Al at 0.0 and 4.2 Å in RuAl(110)"}, {"member": "Al at 0.0 and 4.3 Å in RhAl(110)", "BEEF-vdW": 0.8}, {"member": "Al at 0.0 and 4.4 Å in IrAl(110)"}, {"member": "Al at 0.0 and 4.7 Å in Al(111)", "BEEF-vdW": 0.5}, {"member": "Al at 0.0 and 4.7 Å in θ-CuAl₂(001)"}, {"member": "Al at 0.0 and 4.9 Å in Al₃Sc(111)", "rev-vdW-DF2": 0.1}, {"member": "Al at 0.0 and 5.3 Å in Al₃Ta(110)", "r²SCAN+rVV10": 0.3}, {"member": "Al at 0.0 and 5.4 Å in Al₃Ti(110)", "rev-vdW-DF2": -0.2}, {"member": "Al at 0.0 and 5.5 Å in γ-TiAl(110)"}, {"member": "Al at 0.0 and 5.7 Å in NiAl(100)", "note": "The clean slab may be a magnet, as its test with spin gave no usable energy.", "rev-vdW-DF2": 0.4}, {"member": "Al at 0.0 and 5.8 Å in RuAl(100)"}, {"member": "Co at 0.0 and 3.8 Å in CoSi₂(110)", "note": "The state at 1.9 Å isn't the lowest that was found. A structure with one of the film's atoms moved by over 1.5 Å lies 0.15 eV lower, in rev-vdW-DF2 on the structures' mesh, and such structures weren't sought for themselves.", "rev-vdW-DF2": 1.98, "RPBE": 1.86, "BEEF-vdW": 1.87, "r²SCAN+rVV10": 1.86}, {"member": "Co at 0.0 and 4.0 Å in Co(0001)"}, {"member": "Co at 0.1 and 4.3 Å in CoSi(100)", "note": "The clean slab may be a magnet, as its test with spin gave no usable energy. The state at 0.1 Å may be a magnet, as its test with spin gave no usable energy. The state at 3.0 Å isn't the lowest that was found. A structure with one of the film's atoms moved by over 1.5 Å lies 0.88 eV lower, in rev-vdW-DF2 on the structures' mesh, and such structures weren't sought for themselves.", "rev-vdW-DF2": 2.6, "RPBE": 2.48, "BEEF-vdW": 2.54, "r²SCAN+rVV10": 2.59}, {"member": "Co at 0.2 and 4.1 Å in CoAl(110)", "note": "The state at 2.1 Å isn't the lowest that was found. A structure with one of the film's atoms moved by over 1.5 Å lies 0.70 eV lower, in rev-vdW-DF2 on the structures' mesh, and such structures weren't sought for themselves.", "rev-vdW-DF2": 2.2, "RPBE": 2.07, "BEEF-vdW": 2.15, "r²SCAN+rVV10": 2.23}, {"member": "Co at 0.7 and 3.8 Å in CoSi₂(111)", "rev-vdW-DF2": 1.89, "RPBE": 1.76, "BEEF-vdW": 1.8, "r²SCAN+rVV10": 1.7}, {"member": "Cu at 0.0 and 3.7 Å in Cu(110)", "rev-vdW-DF2": -0.2}, {"member": "Cu at 0.0 and 4.1 Å in Cu(111)"}, {"member": "Cu at 0.0 and 5.4 Å in Cu(100)", "BEEF-vdW": -0.2}, {"member": "Cu at 1.0 and 3.5 Å in θ-CuAl₂(001)", "note": "The state at 3.5 Å may be a magnet, as its test with spin gave no usable energy."}, {"member": "Ir at 0.0 and 3.8 Å in Ir(100)", "RPBE": -0.2, "BEEF-vdW": -0.2}, {"member": "Ir at 0.0 and 4.4 Å in Ir(111)", "r²SCAN+rVV10": -0.3}, {"member": "Ir at 0.0 and 4.6 Å in Ir(211)"}, {"member": "Ir at 0.3 and 4.4 Å in IrAl(110)", "note": "The state at 2.3 Å isn't the lowest that was found. A structure with one of the film's atoms moved by over 1.5 Å lies 0.43 eV lower, in rev-vdW-DF2 on the structures' mesh, and such structures weren't sought for themselves.", "rev-vdW-DF2": 2.97, "RPBE": 2.91, "BEEF-vdW": 3.04, "r²SCAN+rVV10": 3.3}, {"member": "Ir at 0.6 and 3.5 Å in IrSi(011)", "note": "At 0.6 Å the guest lies 2.3 Å off the site, beside or over the vacancy, rather than in it. The state at 0.6 Å isn't the lowest that was found. A structure with the guest over 2.4 Å from the site lies 0.18 eV lower, in rev-vdW-DF2 on the structures' mesh, and such structures weren't sought for themselves. The state at 0.8 Å isn't the lowest that was found. A structure with the guest over 2.4 Å from the site lies 0.26 eV lower, in rev-vdW-DF2 on the structures' mesh, and such structures weren't sought for themselves. The state at 3.5 Å has a whole plane of the film shifted sideways by 0.4 Å, so its energy may depend on the slab's size.", "rev-vdW-DF2": 1.32, "RPBE": 1.36, "BEEF-vdW": 1.54, "r²SCAN+rVV10": 1.44}, {"member": "Mo at 0.0 and 4.0 Å in Mo(321)", "r²SCAN+rVV10": -0.4}, {"member": "Mo at 0.0 and 4.4 Å in Mo(110)"}, {"member": "Mo at 0.0 and 4.6 Å in Mo(100)", "rev-vdW-DF2": -0.06, "RPBE": -0.07, "BEEF-vdW": -0.09}, {"member": "Mo at 0.0 and 5.2 Å in Mo(111)", "note": "The state at 2.5 Å may be a magnet, as its test with spin gave no usable energy.", "rev-vdW-DF2": -0.09, "RPBE": -0.08, "r²SCAN+rVV10": -0.1}, {"member": "Mo at 0.1 and 4.6 Å in tetragonal MoSi₂(110)", "note": "The state at 2.3 Å isn't the lowest that was found. A structure with one of the film's atoms moved by over 1.5 Å lies 0.15 eV lower, in rev-vdW-DF2 on the structures' mesh, and such structures weren't sought for themselves.", "rev-vdW-DF2": 4.41, "RPBE": 4.46, "BEEF-vdW": 4.61, "r²SCAN+rVV10": 5.05}, {"member": "Mo at 0.6 and 4.1 Å in Mo₃Si(110)", "rev-vdW-DF2": 1.06, "RPBE": 1.01, "BEEF-vdW": 1.04, "r²SCAN+rVV10": 1.16}, {"member": "Mo at 1.1 and 5.0 Å in tetragonal MoSi₂(112)", "note": "At 1.1 Å the guest lies 1.3 Å off the site, beside or over the vacancy, rather than in it. The state at 1.1 Å has one of the film's atoms 1.2 Å off its site, so its energy includes that rearrangement.", "rev-vdW-DF2": 4.03, "RPBE": 4.02, "BEEF-vdW": 4.16, "r²SCAN+rVV10": 4.63}, {"member": "Mo at 1.2 and 4.6 Å in hexagonal MoSi₂(10-11)", "note": "At 1.2 Å the guest lies 1.1 Å off the site, beside or over the vacancy, rather than in it.", "rev-vdW-DF2": 4.12, "RPBE": 4.11, "BEEF-vdW": 4.25, "r²SCAN+rVV10": 4.57}, {"member": "N at 0.0 and 4.3 Å in TiN(100)", "note": "At 0.0 Å the guest lies 1.1 Å off the site, beside or over the vacancy, rather than in it. The state at 4.3 Å may be a magnet, as its test with spin gave no usable energy.", "rev-vdW-DF2": 6.08, "RPBE": 5.22, "BEEF-vdW": 5.62, "r²SCAN+rVV10": 6.33}, {"member": "N at 0.0 and 4.8 Å in ε-TaN(10-11)", "note": "At 0.0 Å the guest lies 1.0 Å off the site, beside or over the vacancy, rather than in it. The state at 0.0 Å isn't the lowest that was found. A structure with the guest over 2.4 Å from the site lies 0.57 eV lower, in rev-vdW-DF2 on the structures' mesh, and such structures weren't sought for themselves.", "rev-vdW-DF2": 5.76, "RPBE": 4.93, "BEEF-vdW": 5.31, "r²SCAN+rVV10": 5.92}, {"member": "Nb at 0.0 and 4.6 Å in Nb(110)", "rev-vdW-DF2": -1.1, "RPBE": -1.03, "BEEF-vdW": -1.05, "r²SCAN+rVV10": -1.25}, {"member": "Nb at 0.7 and 4.1 Å in NbSi₂(10-12)", "note": "The state at 0.7 Å isn't the lowest that was found. A structure with one of the film's atoms moved by over 1.5 Å lies 0.29 eV lower, in rev-vdW-DF2 on the structures' mesh, and such structures weren't sought for themselves.", "rev-vdW-DF2": 3.98, "RPBE": 3.96, "BEEF-vdW": 4.1, "r²SCAN+rVV10": 4.43}, {"member": "Ni at 0.0 and 4.0 Å in Ni(111)", "rev-vdW-DF2": -1.55, "RPBE": -1.46, "BEEF-vdW": -1.47, "r²SCAN+rVV10": -1.54}, {"member": "Ni at 0.0 and 4.4 Å in δ-Ni₂Si(100)", "note": "The clean slab may be a magnet, as its test with spin gave no usable energy. The state at 3.8 Å may be a magnet, as its test with spin gave no usable energy. The state at 3.8 Å has one of the film's atoms 1.2 Å off its site, so its energy includes that rearrangement.", "rev-vdW-DF2": 1.5, "RPBE": 1.43, "BEEF-vdW": 1.48, "r²SCAN+rVV10": 1.53}, {"member": "Ni at 0.0 and 5.2 Å in Ni(100)", "rev-vdW-DF2": -1.6, "RPBE": -1.5, "BEEF-vdW": -1.52, "r²SCAN+rVV10": -1.56}, {"member": "Ni at 0.1 and 5.0 Å in NiSi(010)", "note": "The state at 1.6 Å isn't the lowest that was found. A structure with one of the film's atoms moved by over 1.5 Å lies 0.34 eV lower, in rev-vdW-DF2 on the structures' mesh, and such structures weren't sought for themselves.", "rev-vdW-DF2": 2.58, "RPBE": 2.47, "BEEF-vdW": 2.48, "r²SCAN+rVV10": 2.73}, {"member": "Ni at 0.2 and 4.2 Å in NiAl(110)", "rev-vdW-DF2": 2.17, "RPBE": 2.06, "BEEF-vdW": 2.12, "r²SCAN+rVV10": 2.22}, {"member": "Ni at 0.3 and 4.0 Å in NiSi(111)", "note": "The state at 0.5 Å has one of the film's atoms 1.3 Å off its site, so its energy includes that rearrangement. The state at 1.7 Å isn't the lowest that was found. A structure with the guest over 2.4 Å from the site lies 0.76 eV lower, in rev-vdW-DF2 on the structures' mesh, and such structures weren't sought for themselves.", "rev-vdW-DF2": 2.39, "RPBE": 2.27, "BEEF-vdW": 2.28, "r²SCAN+rVV10": 2.52}, {"member": "Ni at 0.7 and 3.8 Å in NiSi₂(111)", "rev-vdW-DF2": 2.96, "RPBE": 2.81, "BEEF-vdW": 2.83, "r²SCAN+rVV10": 3.48}, {"member": "Ni at 1.4 and 4.3 Å in NiAl(100)", "note": "The clean slab may be a magnet, as its test with spin gave no usable energy. The state at 1.4 Å isn't the lowest that was found. A structure with the guest over 2.4 Å from the site lies 1.71 eV lower, in rev-vdW-DF2 on the structures' mesh, and such structures weren't sought for themselves.", "rev-vdW-DF2": 2.23, "RPBE": 2.12, "BEEF-vdW": 2.19, "r²SCAN+rVV10": 2.34}, {"member": "Pd at 0.0 and 3.9 Å in Pd(100)", "rev-vdW-DF2": -1.99, "RPBE": -1.87, "BEEF-vdW": -1.8, "r²SCAN+rVV10": -2.05}, {"member": "Pd at 0.0 and 4.5 Å in Pd(111)", "rev-vdW-DF2": -1.94, "RPBE": -1.83, "BEEF-vdW": -1.77, "r²SCAN+rVV10": -2.0}, {"member": "Pt at 0.0 and 4.6 Å in Pt(111)", "rev-vdW-DF2": -1.33, "RPBE": -1.34, "BEEF-vdW": -1.28, "r²SCAN+rVV10": -1.44}, {"member": "Pt at 1.0 and 4.0 Å in PtSi(011)", "note": "At 1.0 Å the guest lies 1.1 Å off the site, beside or over the vacancy, rather than in it.", "rev-vdW-DF2": 2.74, "RPBE": 2.72, "BEEF-vdW": 2.7, "r²SCAN+rVV10": 3.11}, {"member": "Rh at 0.0 and 3.7 Å in Rh(100)", "rev-vdW-DF2": -1.09, "RPBE": -1.12, "BEEF-vdW": -1.1, "r²SCAN+rVV10": -1.19}, {"member": "Rh at 0.0 and 4.3 Å in Rh(111)", "rev-vdW-DF2": -1.13, "RPBE": -1.15, "BEEF-vdW": -1.16, "r²SCAN+rVV10": -1.24}, {"member": "Rh at 0.0 and 4.5 Å in Rh(211)", "RPBE": -1.13, "BEEF-vdW": -1.15, "r²SCAN+rVV10": -1.22}, {"member": "Rh at 0.0 and 5.2 Å in Rh(110)", "rev-vdW-DF2": -1.32, "RPBE": -1.35, "BEEF-vdW": -1.36, "r²SCAN+rVV10": -1.46}, {"member": "Rh at 0.2 and 4.3 Å in RhAl(110)", "note": "The state at 2.3 Å isn't the lowest that was found. A structure with one of the film's atoms moved by over 1.5 Å lies 0.20 eV lower, in rev-vdW-DF2 on the structures' mesh, and such structures weren't sought for themselves.", "rev-vdW-DF2": 3.45, "RPBE": 3.37, "BEEF-vdW": 3.47, "r²SCAN+rVV10": 3.75}, {"member": "Rh at 0.5 and 3.3 Å in MnP-type RhSi(011)", "note": "At 0.5 Å the guest lies 1.0 Å off the site, beside or over the vacancy, rather than in it. The state at 0.8 Å isn't the lowest that was found. A structure with one of the film's atoms moved by over 1.5 Å lies 0.08 eV lower, in rev-vdW-DF2 on the structures' mesh, and such structures weren't sought for themselves. The state at 3.3 Å has a whole plane of the film shifted sideways by 0.3 Å, so its energy may depend on the slab's size.", "rev-vdW-DF2": 2.37, "RPBE": 2.39, "BEEF-vdW": 2.49, "r²SCAN+rVV10": 2.63}, {"member": "Ru at 0.0 and 3.9 Å in Ru(10-15)"}, {"member": "Ru at 0.0 and 4.2 Å in Ru(0001)"}, {"member": "Ru at 0.0 and 4.2 Å in RuAl(110)", "BEEF-vdW": 0.8}, {"member": "Ru at 0.0 and 4.4 Å in Ru(10-11)"}, {"member": "Ru at 0.0 and 4.6 Å in Ru(10-10)"}, {"member": "Ru at 0.2 and 4.2 Å in CsCl-type RuSi(110)", "note": "The state at 2.2 Å isn't the lowest that was found. A structure with one of the film's atoms moved by over 1.5 Å lies 0.25 eV lower, in rev-vdW-DF2 on the structures' mesh, and such structures weren't sought for themselves.", "rev-vdW-DF2": 3.38, "RPBE": 3.34, "BEEF-vdW": 3.47, "r²SCAN+rVV10": 3.84}, {"member": "Ru at 1.3 and 4.3 Å in RuAl(100)"}, {"member": "Sc at 0.2 and 4.9 Å in Al₃Sc(111)", "rev-vdW-DF2": 3.1, "RPBE": 2.96, "BEEF-vdW": 3.14, "r²SCAN+rVV10": 3.49}, {"member": "Ta at 0.0 and 4.6 Å in Ta(110)"}, {"member": "Ta at 0.6 and 3.7 Å in ε-TaN(10-11)", "note": "The state at 3.7 Å isn't the lowest that was found. A structure with one of the film's atoms moved by over 1.5 Å lies 0.23 eV lower, in rev-vdW-DF2 on the structures' mesh, and such structures weren't sought for themselves.", "rev-vdW-DF2": 4.58, "RPBE": 4.41, "BEEF-vdW": 4.43, "r²SCAN+rVV10": 4.84}, {"member": "Ta at 0.8 and 4.2 Å in TaSi₂(10-12)", "note": "At 0.8 Å the guest lies 1.1 Å off the site, beside or over the vacancy, rather than in it. The state at 3.3 Å isn't the lowest that was found. A structure with one of the film's atoms moved by over 1.5 Å lies 0.21 eV lower, in rev-vdW-DF2 on the structures' mesh, and such structures weren't sought for themselves.", "rev-vdW-DF2": 3.92, "RPBE": 3.89, "BEEF-vdW": 4.05, "r²SCAN+rVV10": 4.38}, {"member": "Ta at 1.3 and 4.0 Å in Al₃Ta(110)", "note": "At 1.3 Å the guest lies 0.9 Å off the site, beside or over the vacancy, rather than in it. At 4.0 Å the guest lies 1.3 Å off the site, beside or over the vacancy, rather than in it.", "rev-vdW-DF2": 2.22, "RPBE": 2.25, "BEEF-vdW": 2.4, "r²SCAN+rVV10": 2.76}, {"member": "Ti at 0.0 and 4.5 Å in Ti(0001)", "note": "The clean slab is 0.02 eV lower with spin in rev-vdW-DF2, with a moment of 5.1 μB. Every method's energy includes that gain, and the structure wasn't relaxed with it.", "rev-vdW-DF2": -1.75, "RPBE": -1.54, "BEEF-vdW": -1.63, "r²SCAN+rVV10": -1.79}, {"member": "Ti at 0.0 and 4.6 Å in C54-TiSi₂(131)", "note": "The state at 0.6 Å isn't the lowest that was found. A structure with one of the film's atoms moved by over 1.5 Å lies 0.11 eV lower, in rev-vdW-DF2 on the structures' mesh, and such structures weren't sought for themselves. The state at 2.8 Å isn't the lowest that was found. A structure with one of the film's atoms moved by over 1.5 Å lies 0.22 eV lower, in rev-vdW-DF2 on the structures' mesh, and such structures weren't sought for themselves.", "rev-vdW-DF2": 3.81, "RPBE": 3.71, "BEEF-vdW": 3.85, "r²SCAN+rVV10": 4.2}, {"member": "Ti at 0.2 and 4.2 Å in TiN(100)", "note": "The state at 2.2 Å may be a magnet, as its test with spin gave no usable energy. The state at 4.2 Å may be a magnet, as its test with spin gave no usable energy.", "rev-vdW-DF2": 3.86, "RPBE": 3.72, "BEEF-vdW": 3.76, "r²SCAN+rVV10": 4.12}, {"member": "Ti at 0.2 and 5.1 Å in Ti₅Si₃(0001)", "note": "At 5.1 Å the guest lies 1.5 Å off the site, beside or over the vacancy, rather than in it. The state at 0.2 Å has a whole plane of the film shifted sideways by 0.3 Å, so its energy may depend on the slab's size.", "rev-vdW-DF2": 2.17, "RPBE": 2.27, "BEEF-vdW": 2.34, "r²SCAN+rVV10": 2.5}, {"member": "Ti at 0.4 and 5.1 Å in TiSi(210)", "note": "The state at 3.1 Å has one of the film's atoms 1.4 Å off its site, so its energy includes that rearrangement.", "rev-vdW-DF2": 3.88, "RPBE": 3.81, "BEEF-vdW": 3.93, "r²SCAN+rVV10": 4.31}, {"member": "Ti at 1.0 and 4.7 Å in C54-TiSi₂(111)", "note": "The state at 1.0 Å has a whole plane of the film shifted sideways by 0.3 Å, so its energy may depend on the slab's size.", "rev-vdW-DF2": 4.05, "RPBE": 3.95, "BEEF-vdW": 4.09, "r²SCAN+rVV10": 4.44}, {"member": "Ti at 1.3 and 4.0 Å in Al₃Ti(110)", "note": "At 1.3 Å the guest lies 1.1 Å off the site, beside or over the vacancy, rather than in it. At 4.0 Å the guest lies 1.6 Å off the site, beside or over the vacancy, rather than in it.", "rev-vdW-DF2": 1.99, "RPBE": 2.01, "BEEF-vdW": 2.16, "r²SCAN+rVV10": 2.36}, {"member": "Ti at 1.3 and 4.2 Å in γ-TiAl(110)", "rev-vdW-DF2": 0.01, "RPBE": 0.04, "BEEF-vdW": 0.07, "r²SCAN+rVV10": 0.1}, {"member": "W at 0.0 and 4.4 Å in W(110)", "rev-vdW-DF2": 0.5}, {"member": "W at 0.0 and 4.6 Å in W(100)", "BEEF-vdW": 0.9}, {"member": "W at 1.2 and 5.1 Å in tetragonal WSi₂(112)", "note": "At 1.2 Å the guest lies 1.3 Å off the site, beside or over the vacancy, rather than in it. The state at 3.1 Å has one of the film's atoms 1.4 Å off its site, so its energy includes that rearrangement.", "rev-vdW-DF2": 3.5, "RPBE": 3.48, "BEEF-vdW": 3.62, "r²SCAN+rVV10": 4.02}, {"member": "Zr at 1.1 and 4.6 Å in ZrSi₂(021)", "note": "The state at 4.6 Å isn't the lowest that was found. A structure with one of the film's atoms moved by over 1.5 Å lies 0.65 eV lower, in rev-vdW-DF2 on the structures' mesh, and such structures weren't sought for themselves.", "rev-vdW-DF2": 4.6, "RPBE": 4.51, "BEEF-vdW": 4.69, "r²SCAN+rVV10": 5.09}]}, {"quantity": "the energy at the outer site over that at the inner, in eV", "methods_and_checks": ["Plane-wave PAW DFT in VASP 6.6.1, with its usual datasets at 450 eV. rev-vdW-DF2 made the structures, from the proposals of the learned potential PET-MAD. RPBE, BEEF-vdW and r²SCAN+rVV10 are single points on those, with all lengths scaled to each one's own lattice. The face is an ideal one, in a small cell with no other defect, and energies are electronic unless they say otherwise. The outer site is that element's outermost, and the inner one the deepest that was calculated on the same sublattice, each with its depth under the face's outermost atoms. B, C, N, O, P, S, the halogens, Ga, As, In and Sb are counted from their hydrides less H2, H from H2, Mn from its free atom, and the rest from their solids. Our check against measurements, mostly quoted ones, had only lone atoms in pure metals, with no halogen and only two on a lattice site. It added the interstitials' zero-point energies. For the deepest H's energy against the enthalpy of solution in the bulk, in 14 cases (H), rev-vdW-DF2 was off by a mean 0.11 eV (24% of their mean size), and by 21% in the changes between them, which met our mark. The first figure is 42% in RPBE, 52% in BEEF-vdW and 23% in r²SCAN+rVV10. For the face's state against the deepest, beside the enthalpy of segregation, in 15 cases (C, S, Si and H), rev-vdW-DF2 was off by a mean 0.29 eV (23% of their mean size), and by 56% in the changes between them, which missed our mark. The first figure is 25% in RPBE, 25% in BEEF-vdW and 30% in r²SCAN+rVV10. Those on a lattice site were off by 0.70 eV (50%) and 0.75 eV (79%), against measurements that we had marked beforehand as weak."], "members": [{"member": "Al at 0.0 and 4.1 Å in CoAl(110)", "BEEF-vdW": -0.26}, {"member": "Al at 0.0 and 4.2 Å in NiAl(110)", "BEEF-vdW": -0.26}, {"member": "Al at 0.0 and 4.2 Å in RuAl(110)", "rev-vdW-DF2": -0.04, "RPBE": -0.09, "BEEF-vdW": -0.07, "r²SCAN+rVV10": -0.08}, {"member": "Al at 0.0 and 4.3 Å in RhAl(110)", "RPBE": -0.47, "BEEF-vdW": -0.47}, {"member": "Al at 0.0 and 4.4 Å in IrAl(110)", "r²SCAN+rVV10": -0.66}, {"member": "Al at 0.0 and 4.7 Å in Al(111)", "rev-vdW-DF2": -0.07, "RPBE": -0.1, "BEEF-vdW": -0.09, "r²SCAN+rVV10": -0.09}, {"member": "Al at 0.0 and 4.7 Å in θ-CuAl₂(001)", "RPBE": -0.3, "BEEF-vdW": -0.3, "r²SCAN+rVV10": -0.31}, {"member": "Al at 0.0 and 4.9 Å in Al₃Sc(111)", "BEEF-vdW": -0.31}, {"member": "Al at 0.0 and 5.3 Å in Al₃Ta(110)"}, {"member": "Al at 0.0 and 5.4 Å in Al₃Ti(110)", "rev-vdW-DF2": -0.08}, {"member": "Al at 0.0 and 5.5 Å in γ-TiAl(110)", "rev-vdW-DF2": -0.01, "RPBE": -0.12, "BEEF-vdW": -0.08, "r²SCAN+rVV10": -0.08}, {"member": "Al at 0.0 and 5.7 Å in NiAl(100)", "note": "The clean slab may be a magnet, as its test with spin gave no usable energy.", "rev-vdW-DF2": -0.07, "RPBE": -0.1, "BEEF-vdW": -0.1, "r²SCAN+rVV10": -0.01}, {"member": "Al at 0.0 and 5.8 Å in RuAl(100)", "BEEF-vdW": 0.44, "r²SCAN+rVV10": 0.5}, {"member": "Co at 0.0 and 3.8 Å in CoSi₂(110)", "note": "The state at 1.9 Å isn't the lowest that was found. A structure with one of the film's atoms moved by over 1.5 Å lies 0.15 eV lower, in rev-vdW-DF2 on the structures' mesh, and such structures weren't sought for themselves.", "rev-vdW-DF2": -1.38, "RPBE": -1.19, "BEEF-vdW": -1.22, "r²SCAN+rVV10": -1.43}, {"member": "Co at 0.0 and 4.0 Å in Co(0001)", "rev-vdW-DF2": -0.52}, {"member": "Co at 0.1 and 4.3 Å in CoSi(100)", "note": "The clean slab may be a magnet, as its test with spin gave no usable energy. The state at 0.1 Å may be a magnet, as its test with spin gave no usable energy. The state at 3.0 Å isn't the lowest that was found. A structure with one of the film's atoms moved by over 1.5 Å lies 0.88 eV lower, in rev-vdW-DF2 on the structures' mesh, and such structures weren't sought for themselves.", "rev-vdW-DF2": -2.06, "RPBE": -1.9, "BEEF-vdW": -1.95, "r²SCAN+rVV10": -2.2}, {"member": "Co at 0.2 and 4.1 Å in CoAl(110)", "note": "The state at 2.1 Å isn't the lowest that was found. A structure with one of the film's atoms moved by over 1.5 Å lies 0.70 eV lower, in rev-vdW-DF2 on the structures' mesh, and such structures weren't sought for themselves.", "rev-vdW-DF2": -2.0, "RPBE": -1.84, "BEEF-vdW": -1.86, "r²SCAN+rVV10": -2.19}, {"member": "Co at 0.7 and 3.8 Å in CoSi₂(111)", "rev-vdW-DF2": -0.9, "RPBE": -0.82, "r²SCAN+rVV10": -0.92}, {"member": "Cu at 0.0 and 3.7 Å in Cu(110)"}, {"member": "Cu at 0.0 and 4.1 Å in Cu(111)"}, {"member": "Cu at 0.0 and 5.4 Å in Cu(100)", "RPBE": -0.08, "BEEF-vdW": -0.03}, {"member": "Cu at 1.0 and 3.5 Å in θ-CuAl₂(001)", "note": "The state at 3.5 Å may be a magnet, as its test with spin gave no usable energy.", "RPBE": -0.26}, {"member": "Ir at 0.0 and 3.8 Å in Ir(100)", "rev-vdW-DF2": -1.06, "RPBE": -0.9, "BEEF-vdW": -0.92, "r²SCAN+rVV10": -1.04}, {"member": "Ir at 0.0 and 4.4 Å in Ir(111)", "rev-vdW-DF2": -0.86, "RPBE": -0.73, "r²SCAN+rVV10": -0.85}, {"member": "Ir at 0.0 and 4.6 Å in Ir(211)", "rev-vdW-DF2": -1.74, "RPBE": -1.53, "BEEF-vdW": -1.54, "r²SCAN+rVV10": -1.76}, {"member": "Ir at 0.3 and 4.4 Å in IrAl(110)", "note": "The state at 2.3 Å isn't the lowest that was found. A structure with one of the film's atoms moved by over 1.5 Å lies 0.43 eV lower, in rev-vdW-DF2 on the structures' mesh, and such structures weren't sought for themselves.", "rev-vdW-DF2": -2.16, "RPBE": -2.0, "BEEF-vdW": -2.0, "r²SCAN+rVV10": -2.33}, {"member": "Ir at 0.6 and 3.5 Å in IrSi(011)", "note": "At 0.6 Å the guest lies 2.3 Å off the site, beside or over the vacancy, rather than in it. The state at 0.6 Å isn't the lowest that was found. A structure with the guest over 2.4 Å from the site lies 0.18 eV lower, in rev-vdW-DF2 on the structures' mesh, and such structures weren't sought for themselves. The state at 0.8 Å isn't the lowest that was found. A structure with the guest over 2.4 Å from the site lies 0.26 eV lower, in rev-vdW-DF2 on the structures' mesh, and such structures weren't sought for themselves. The state at 3.5 Å has a whole plane of the film shifted sideways by 0.4 Å, so its energy may depend on the slab's size.", "rev-vdW-DF2": -0.66, "r²SCAN+rVV10": -0.61}, {"member": "Mo at 0.0 and 4.0 Å in Mo(321)", "rev-vdW-DF2": -1.51, "RPBE": -1.48, "BEEF-vdW": -1.47, "r²SCAN+rVV10": -1.68}, {"member": "Mo at 0.0 and 4.4 Å in Mo(110)", "RPBE": -1.05, "BEEF-vdW": -1.05, "r²SCAN+rVV10": -1.19}, {"member": "Mo at 0.0 and 4.6 Å in Mo(100)", "rev-vdW-DF2": -1.58, "RPBE": -1.49, "BEEF-vdW": -1.48, "r²SCAN+rVV10": -1.59}, {"member": "Mo at 0.0 and 5.2 Å in Mo(111)", "note": "The state at 2.5 Å may be a magnet, as its test with spin gave no usable energy.", "rev-vdW-DF2": -1.54, "RPBE": -1.44, "BEEF-vdW": -1.45, "r²SCAN+rVV10": -1.63}, {"member": "Mo at 0.1 and 4.6 Å in tetragonal MoSi₂(110)", "note": "The state at 2.3 Å isn't the lowest that was found. A structure with one of the film's atoms moved by over 1.5 Å lies 0.15 eV lower, in rev-vdW-DF2 on the structures' mesh, and such structures weren't sought for themselves.", "rev-vdW-DF2": -2.94, "RPBE": -2.87, "BEEF-vdW": -2.96, "r²SCAN+rVV10": -3.21}, {"member": "Mo at 0.6 and 4.1 Å in Mo₃Si(110)", "RPBE": -0.04, "BEEF-vdW": -0.05, "r²SCAN+rVV10": -0.09}, {"member": "Mo at 1.1 and 5.0 Å in tetragonal MoSi₂(112)", "note": "At 1.1 Å the guest lies 1.3 Å off the site, beside or over the vacancy, rather than in it. The state at 1.1 Å has one of the film's atoms 1.2 Å off its site, so its energy includes that rearrangement.", "rev-vdW-DF2": -0.96, "r²SCAN+rVV10": -1.09}, {"member": "Mo at 1.2 and 4.6 Å in hexagonal MoSi₂(10-11)", "note": "At 1.2 Å the guest lies 1.1 Å off the site, beside or over the vacancy, rather than in it.", "rev-vdW-DF2": -1.89, "RPBE": -1.81, "BEEF-vdW": -1.88, "r²SCAN+rVV10": -2.07}, {"member": "N at 0.0 and 4.3 Å in TiN(100)", "note": "At 0.0 Å the guest lies 1.1 Å off the site, beside or over the vacancy, rather than in it. The state at 4.3 Å may be a magnet, as its test with spin gave no usable energy.", "rev-vdW-DF2": -4.22, "RPBE": -4.0, "BEEF-vdW": -3.99, "r²SCAN+rVV10": -4.55}, {"member": "N at 0.0 and 4.8 Å in ε-TaN(10-11)", "note": "At 0.0 Å the guest lies 1.0 Å off the site, beside or over the vacancy, rather than in it. The state at 0.0 Å isn't the lowest that was found. A structure with the guest over 2.4 Å from the site lies 0.57 eV lower, in rev-vdW-DF2 on the structures' mesh, and such structures weren't sought for themselves.", "rev-vdW-DF2": -3.92, "RPBE": -3.52, "BEEF-vdW": -3.6, "r²SCAN+rVV10": -4.06}, {"member": "Nb at 0.0 and 4.6 Å in Nb(110)", "rev-vdW-DF2": -0.22, "r²SCAN+rVV10": -0.26}, {"member": "Nb at 0.7 and 4.1 Å in NbSi₂(10-12)", "note": "The state at 0.7 Å isn't the lowest that was found. A structure with one of the film's atoms moved by over 1.5 Å lies 0.29 eV lower, in rev-vdW-DF2 on the structures' mesh, and such structures weren't sought for themselves.", "rev-vdW-DF2": -1.45, "RPBE": -1.46, "BEEF-vdW": -1.59, "r²SCAN+rVV10": -1.71}, {"member": "Ni at 0.0 and 4.0 Å in Ni(111)", "rev-vdW-DF2": -0.31, "BEEF-vdW": -0.21, "r²SCAN+rVV10": -0.26}, {"member": "Ni at 0.0 and 4.4 Å in δ-Ni₂Si(100)", "note": "The clean slab may be a magnet, as its test with spin gave no usable energy. The state at 3.8 Å may be a magnet, as its test with spin gave no usable energy. The state at 3.8 Å has one of the film's atoms 1.2 Å off its site, so its energy includes that rearrangement.", "rev-vdW-DF2": -1.53, "RPBE": -1.41, "BEEF-vdW": -1.46, "r²SCAN+rVV10": -1.68}, {"member": "Ni at 0.0 and 5.2 Å in Ni(100)", "rev-vdW-DF2": -0.21, "BEEF-vdW": -0.1}, {"member": "Ni at 0.1 and 5.0 Å in NiSi(010)", "note": "The state at 1.6 Å isn't the lowest that was found. A structure with one of the film's atoms moved by over 1.5 Å lies 0.34 eV lower, in rev-vdW-DF2 on the structures' mesh, and such structures weren't sought for themselves.", "rev-vdW-DF2": -1.81, "RPBE": -1.66, "BEEF-vdW": -1.67, "r²SCAN+rVV10": -1.99}, {"member": "Ni at 0.2 and 4.2 Å in NiAl(110)", "rev-vdW-DF2": -1.37, "RPBE": -1.25, "BEEF-vdW": -1.25, "r²SCAN+rVV10": -1.49}, {"member": "Ni at 0.3 and 4.0 Å in NiSi(111)", "note": "The state at 0.5 Å has one of the film's atoms 1.3 Å off its site, so its energy includes that rearrangement. The state at 1.7 Å isn't the lowest that was found. A structure with the guest over 2.4 Å from the site lies 0.76 eV lower, in rev-vdW-DF2 on the structures' mesh, and such structures weren't sought for themselves.", "rev-vdW-DF2": -1.18, "RPBE": -1.09, "BEEF-vdW": -1.1, "r²SCAN+rVV10": -1.27}, {"member": "Ni at 0.7 and 3.8 Å in NiSi₂(111)", "rev-vdW-DF2": -0.83, "RPBE": -0.67, "r²SCAN+rVV10": -1.02}, {"member": "Ni at 1.4 and 4.3 Å in NiAl(100)", "note": "The clean slab may be a magnet, as its test with spin gave no usable energy. The state at 1.4 Å isn't the lowest that was found. A structure with the guest over 2.4 Å from the site lies 1.71 eV lower, in rev-vdW-DF2 on the structures' mesh, and such structures weren't sought for themselves.", "RPBE": -0.31}, {"member": "Pd at 0.0 and 3.9 Å in Pd(100)", "BEEF-vdW": -0.31}, {"member": "Pd at 0.0 and 4.5 Å in Pd(111)", "rev-vdW-DF2": -0.22, "r²SCAN+rVV10": -0.26}, {"member": "Pt at 0.0 and 4.6 Å in Pt(111)", "rev-vdW-DF2": -0.2, "RPBE": -0.08, "BEEF-vdW": -0.12}, {"member": "Pt at 1.0 and 4.0 Å in PtSi(011)", "note": "At 1.0 Å the guest lies 1.1 Å off the site, beside or over the vacancy, rather than in it.", "RPBE": -0.5, "BEEF-vdW": -0.5}, {"member": "Rh at 0.0 and 3.7 Å in Rh(100)", "rev-vdW-DF2": -0.69, "RPBE": -0.57}, {"member": "Rh at 0.0 and 4.3 Å in Rh(111)", "rev-vdW-DF2": -0.67, "RPBE": -0.57, "r²SCAN+rVV10": -0.69}, {"member": "Rh at 0.0 and 4.5 Å in Rh(211)", "rev-vdW-DF2": -1.16, "r²SCAN+rVV10": -1.21}, {"member": "Rh at 0.0 and 5.2 Å in Rh(110)", "rev-vdW-DF2": -0.92}, {"member": "Rh at 0.2 and 4.3 Å in RhAl(110)", "note": "The state at 2.3 Å isn't the lowest that was found. A structure with one of the film's atoms moved by over 1.5 Å lies 0.20 eV lower, in rev-vdW-DF2 on the structures' mesh, and such structures weren't sought for themselves.", "rev-vdW-DF2": -1.89, "RPBE": -1.72, "BEEF-vdW": -1.73, "r²SCAN+rVV10": -2.09}, {"member": "Rh at 0.5 and 3.3 Å in MnP-type RhSi(011)", "note": "At 0.5 Å the guest lies 1.0 Å off the site, beside or over the vacancy, rather than in it. The state at 0.8 Å isn't the lowest that was found. A structure with one of the film's atoms moved by over 1.5 Å lies 0.08 eV lower, in rev-vdW-DF2 on the structures' mesh, and such structures weren't sought for themselves. The state at 3.3 Å has a whole plane of the film shifted sideways by 0.3 Å, so its energy may depend on the slab's size.", "rev-vdW-DF2": -0.58, "RPBE": -0.44, "r²SCAN+rVV10": -0.57}, {"member": "Ru at 0.0 and 3.9 Å in Ru(10-15)", "rev-vdW-DF2": -1.73, "RPBE": -1.54, "BEEF-vdW": -1.51, "r²SCAN+rVV10": -1.81}, {"member": "Ru at 0.0 and 4.2 Å in Ru(0001)", "rev-vdW-DF2": -1.31, "RPBE": -1.17, "BEEF-vdW": -1.15, "r²SCAN+rVV10": -1.36}, {"member": "Ru at 0.0 and 4.2 Å in RuAl(110)", "rev-vdW-DF2": -1.54, "RPBE": -1.37, "BEEF-vdW": -1.36, "r²SCAN+rVV10": -1.57}, {"member": "Ru at 0.0 and 4.4 Å in Ru(10-11)", "rev-vdW-DF2": -1.45, "RPBE": -1.3, "BEEF-vdW": -1.27, "r²SCAN+rVV10": -1.51}, {"member": "Ru at 0.0 and 4.6 Å in Ru(10-10)", "rev-vdW-DF2": -1.67, "RPBE": -1.52, "BEEF-vdW": -1.5, "r²SCAN+rVV10": -1.76}, {"member": "Ru at 0.2 and 4.2 Å in CsCl-type RuSi(110)", "note": "The state at 2.2 Å isn't the lowest that was found. A structure with one of the film's atoms moved by over 1.5 Å lies 0.25 eV lower, in rev-vdW-DF2 on the structures' mesh, and such structures weren't sought for themselves.", "rev-vdW-DF2": -1.73, "RPBE": -1.6, "BEEF-vdW": -1.62, "r²SCAN+rVV10": -1.88}, {"member": "Ru at 1.3 and 4.3 Å in RuAl(100)", "rev-vdW-DF2": 0.7, "BEEF-vdW": 0.77, "r²SCAN+rVV10": 0.92}, {"member": "Sc at 0.2 and 4.9 Å in Al₃Sc(111)", "rev-vdW-DF2": -0.82, "BEEF-vdW": -0.79}, {"member": "Ta at 0.0 and 4.6 Å in Ta(110)", "rev-vdW-DF2": -0.57}, {"member": "Ta at 0.6 and 3.7 Å in ε-TaN(10-11)", "note": "The state at 3.7 Å isn't the lowest that was found. A structure with one of the film's atoms moved by over 1.5 Å lies 0.23 eV lower, in rev-vdW-DF2 on the structures' mesh, and such structures weren't sought for themselves.", "rev-vdW-DF2": -3.24, "RPBE": -3.18, "BEEF-vdW": -3.24, "r²SCAN+rVV10": -3.36}, {"member": "Ta at 0.8 and 4.2 Å in TaSi₂(10-12)", "note": "At 0.8 Å the guest lies 1.1 Å off the site, beside or over the vacancy, rather than in it. The state at 3.3 Å isn't the lowest that was found. A structure with one of the film's atoms moved by over 1.5 Å lies 0.21 eV lower, in rev-vdW-DF2 on the structures' mesh, and such structures weren't sought for themselves.", "rev-vdW-DF2": -1.53, "RPBE": -1.42, "BEEF-vdW": -1.55, "r²SCAN+rVV10": -1.66}, {"member": "Ta at 1.3 and 4.0 Å in Al₃Ta(110)", "note": "At 1.3 Å the guest lies 0.9 Å off the site, beside or over the vacancy, rather than in it. At 4.0 Å the guest lies 1.3 Å off the site, beside or over the vacancy, rather than in it.", "rev-vdW-DF2": -0.21, "BEEF-vdW": -0.21}, {"member": "Ti at 0.0 and 4.5 Å in Ti(0001)", "note": "The clean slab is 0.02 eV lower with spin in rev-vdW-DF2, with a moment of 5.1 μB. Every method's energy includes that gain, and the structure wasn't relaxed with it.", "RPBE": -0.44}, {"member": "Ti at 0.0 and 4.6 Å in C54-TiSi₂(131)", "note": "The state at 0.6 Å isn't the lowest that was found. A structure with one of the film's atoms moved by over 1.5 Å lies 0.11 eV lower, in rev-vdW-DF2 on the structures' mesh, and such structures weren't sought for themselves. The state at 2.8 Å isn't the lowest that was found. A structure with one of the film's atoms moved by over 1.5 Å lies 0.22 eV lower, in rev-vdW-DF2 on the structures' mesh, and such structures weren't sought for themselves.", "rev-vdW-DF2": -2.48, "RPBE": -2.35, "BEEF-vdW": -2.44, "r²SCAN+rVV10": -2.67}, {"member": "Ti at 0.2 and 4.2 Å in TiN(100)", "note": "The state at 2.2 Å may be a magnet, as its test with spin gave no usable energy. The state at 4.2 Å may be a magnet, as its test with spin gave no usable energy."}, {"member": "Ti at 0.2 and 5.1 Å in Ti₅Si₃(0001)", "note": "At 5.1 Å the guest lies 1.5 Å off the site, beside or over the vacancy, rather than in it. The state at 0.2 Å has a whole plane of the film shifted sideways by 0.3 Å, so its energy may depend on the slab's size.", "rev-vdW-DF2": -1.79, "RPBE": -1.77, "BEEF-vdW": -1.87, "r²SCAN+rVV10": -1.96}, {"member": "Ti at 0.4 and 5.1 Å in TiSi(210)", "note": "The state at 3.1 Å has one of the film's atoms 1.4 Å off its site, so its energy includes that rearrangement.", "rev-vdW-DF2": -1.86, "RPBE": -1.74, "BEEF-vdW": -1.83, "r²SCAN+rVV10": -2.01}, {"member": "Ti at 1.0 and 4.7 Å in C54-TiSi₂(111)", "note": "The state at 1.0 Å has a whole plane of the film shifted sideways by 0.3 Å, so its energy may depend on the slab's size.", "rev-vdW-DF2": -1.43, "RPBE": -1.4, "BEEF-vdW": -1.43, "r²SCAN+rVV10": -1.55}, {"member": "Ti at 1.3 and 4.0 Å in Al₃Ti(110)", "note": "At 1.3 Å the guest lies 1.1 Å off the site, beside or over the vacancy, rather than in it. At 4.0 Å the guest lies 1.6 Å off the site, beside or over the vacancy, rather than in it.", "RPBE": 0.26, "BEEF-vdW": 0.21, "r²SCAN+rVV10": 0.26}, {"member": "Ti at 1.3 and 4.2 Å in γ-TiAl(110)", "rev-vdW-DF2": -0.21, "BEEF-vdW": -0.2}, {"member": "W at 0.0 and 4.4 Å in W(110)", "rev-vdW-DF2": -1.65, "RPBE": -1.6, "BEEF-vdW": -1.66, "r²SCAN+rVV10": -1.78}, {"member": "W at 0.0 and 4.6 Å in W(100)", "rev-vdW-DF2": -2.48, "RPBE": -2.4, "BEEF-vdW": -2.45, "r²SCAN+rVV10": -2.59}, {"member": "W at 1.2 and 5.1 Å in tetragonal WSi₂(112)", "note": "At 1.2 Å the guest lies 1.3 Å off the site, beside or over the vacancy, rather than in it. The state at 3.1 Å has one of the film's atoms 1.4 Å off its site, so its energy includes that rearrangement.", "BEEF-vdW": -0.82}, {"member": "Zr at 1.1 and 4.6 Å in ZrSi₂(021)", "note": "The state at 4.6 Å isn't the lowest that was found. A structure with one of the film's atoms moved by over 1.5 Å lies 0.65 eV lower, in rev-vdW-DF2 on the structures' mesh, and such structures weren't sought for themselves.", "rev-vdW-DF2": -1.26, "RPBE": -1.22, "BEEF-vdW": -1.31, "r²SCAN+rVV10": -1.39}]}]}